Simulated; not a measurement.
{"formula": "Tl2HgF4", "space_group": "Cmmm", "property": "relaxed structure and formation energy", "method": {"name": "r²SCAN", "program": "our DFT code", "known_error": "On oxides and halides in our tests, it missed measured formation enthalpies by 0.07 eV per atom and volumes by 1% on average. Its competing phases and elements may have used any of our builds. Put on one zero, their energies agreed within 0.13 meV per atom in nine of ten, but about one magnetic run in fifty ended in another state."}, "notes": ["A learned potential took the relaxation's first steps, and DFT finished it. No distortion of lower symmetry was looked for, except any that an order of spins or orbitals brings, so the crystal may be unstable against one.", "The values with spin–orbit coupling rest on a further run, with no atom moved. All the others leave it out. In our tests on six compounds, our DFT code and VASP differed by 0.01 eV per atom on average in the coupling's effect on the formation energy.", "The hull is built from a list of measured and predicted phases of these elements, in the same method. Most of those were relaxed by a learned potential and then loosely by DFT, which in a few left the potential's cell as it was.", "Without spin–orbit coupling, which lowers free atoms of Tl, Pb, Bi and Po, the cohesive energy is too high.", "A label such as F1 counts that element's sites, in the structure's order.", "The formation energy is relative to hcp Tl, solid Hg and F₂ molecules.", "Our list of phases has no other structure of this formula, so none was compared.", "Without spin–orbit coupling, the gap in r²SCAN of a halide of Tl or Pb is typically about 10% too narrow."], "values": {"formation_energy_eV_per_atom": -1.727, "energy_above_hull_meV_per_atom": 76, "cohesive_energy_eV_per_atom": 2.89, "band_gap_eV": 2.16, "gap_is_direct": false, "least_direct_gap_eV": 2.88, "density_g_per_cm3": 7.04, "volume_Å3_per_atom": 23.09, "magnetic_order": "none", "formation_energy_with_spin_orbit_eV_per_atom": -1.665, "band_gap_with_spin_orbit_eV": 2.12, "least_direct_gap_with_spin_orbit_eV": 2.84, "dimensions_of_bonding": 3, "is_polar": false, "nearest_neighbours_Å": {"Hg–F": 2.25, "Tl–F": 2.73}, "neighbours": {"Tl": "6 F (2 at 2.73 and 4 at 2.79 Å)", "Hg": "6 F (2 at 2.25 and 4 at 2.37 Å) [HgF₆ octahedron, angles 77 to 103°]", "F1": "2 Hg at 2.37 Å (103° apart) and 2 Tl at 2.73 Å", "F2": "1 Hg at 2.25 Å and 4 Tl at 2.79 Å"}, "shortest_distances_of_other_pairs_Å": {"Tl–Tl": 3.72, "Hg–Hg": 3.72, "Tl–Hg": 3.84}, "lowest_mixture_of_other_formulas": [{"formula": "Tl3F5", "space_group": "Pnma", "share_of_atoms": 0.571, "formation_energy_eV_per_atom": -2.007, "structure_is_from": "Alexandria"}, {"formula": "HgF", "space_group": "I4/mmm", "share_of_atoms": 0.286, "formation_energy_eV_per_atom": -1.358, "structure_is_from": "the Materials Project"}, {"formula": "TlF", "space_group": "Pbcm", "share_of_atoms": 0.143, "formation_energy_eV_per_atom": -1.882, "structure_is_from": "the Materials Project"}], "energy_above_that_mixture_meV_per_atom": 76}, "structure": {"cell": {"a": 8.158, "b": 10.66, "c": 3.718}, "sites": [["Tl", "4e", 0.25, 0.25, 0], ["Hg", "2c", 0.5, 0, 0.5], ["F", "4g", 0.32, 0, 0], ["F", "4j", 0, 0.2886, 0.5]], "relaxed_in": "r²SCAN", "before_relaxation": {"source": "a calculated one, made by putting other elements into a structure from the Materials Project or the Crystallography Open Database and relaxing it with the learned potential PET-OMat", "space_group": "Cmmm", "cell": {"a": 8.231, "b": 10.892, "c": 3.798}, "sites": [["Tl", "4e", 0.25, 0.25, 0], ["Hg", "2c", 0.5, 0, 0.5], ["F", "4g", 0.3189, 0, 0], ["F", "4j", 0, 0.2891, 0.5]]}}, "notes_on_the_results": {"notes": ["Through its 6 F, Tl shares edges with 4 Tl and 4 Hg, and corners with 6 Tl (Tl–F–Tl 156 to 163°). Through its 6 F, Hg shares edges with 8 Tl and 2 Hg.", "The relaxed crystal is itself among the listed phases, one from Alexandria.", "No moments survive from a start with parallel spins.", "The band gap is indirect, from the zone-boundary point k = (0, 1, 0.5) to the zone-boundary point k = (0, 1, 0). The least direct gap lies at the zone-boundary point k = (0, 1, 0). Here k is in the reciprocal axes of the conventional cell."]}, "run_times": {"relaxation_and_ground_state": ["The learned potential PET-MAD, first guess at the structure, which DFT may not use (7 atoms): 14 s on 4 vCPUs (Intel Xeon).", "Our DFT code, r²SCAN single point, 2 runs (7 atoms): 5 s (40 k-points) and 6 s (54 k-points, spin-polarised) on 4 vCPUs (AMD EPYC).", "Our DFT code, r²SCAN relaxation (7 atoms, 54 k-points, 6 steps): 6 s on 4 vCPUs (AMD EPYC).", "Our DFT code, r²SCAN relaxation (7 atoms, 240 k-points, 4 steps): 5 s on 16 vCPUs (AMD EPYC).", "Our DFT code, r²SCAN single point with band energies, 3 runs (7 atoms, 54 k-points): from 5 s (bands at 24 k-points) to 21 s (bands at 86 k-points) on 4 vCPUs, summing to 31 s.", "Our DFT code, r²SCAN+SOC single point with band energies (7 atoms, 40 k-points, bands at 11 k-points): 10 s on 4 vCPUs (AMD EPYC).", "Together these used 6.1 vCPU-minutes."]}}